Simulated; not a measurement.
{"formula": "WOs3", "space_group": "P6_3/mmc", "property": "electric field gradients and quadrupole couplings", "method": {"name": "r²SCAN", "program": "dft", "known_error": "These runs use's own PAW data, which differ from the ground state's."}, "notes": ["The gradients are for atoms at rest. Vzz is the tensor's principal value of largest size. A coupling is the size of eQVzz/h, for the isotope's tabulated quadrupole moment Q (Stone, IAEA, INDC(NDS)-0833, 2021).", "Spin–orbit coupling is left out, which can move the gradients at and beside W and Os. In our tests it moved some heavy elements' by next to nothing, and Bi's in Bi₂Se₃ by over half.", "We haven't compared a gradient at W and Os with measurement, so the known error doesn't cover it."], "caution": "Some of these results are doubtful; see the notes after them.", "structure": {"cell": {"a": 5.518, "c": 4.384}, "sites": [["W", "2c", "1/3", "2/3", 0.25], ["Os", "6h", 0.8337, 0.6674, 0.25]], "relaxed_in": "r²SCAN", "starting_structure": "a calculated one from the Materials Project"}, "values": {"sites": {"W": {"Vzz_1e21_V_per_m2": -11.0, "asymmetry": 0.0}, "Os": {"Vzz_1e21_V_per_m2": -8.36, "asymmetry": 0.34, "Vzz_axis": "along c", "isotope": "189Os", "quadrupole_coupling_size_MHz": 174, "highest_NQR_line_MHz": 88.5}}}, "ground_state": {"method": "r²SCAN", "program": "dft", "energy_above_hull_meV_per_atom": 0, "magnetic_order": "none"}, "notes_on_the_results": {"notes": ["By Löwdin's projections in the DFT code, Os's d orbitals hold 6.91 electrons, and dxy + dx²−y² − (dxz + dyz)/2 − dz² is +0.03, with z along the axis of Vzz. These counts move charge from anions to cations, so they compare only between sites with like neighbours, and to about 0.03 electron. A positive imbalance makes Vzz more positive, but uneven p orbitals, which aren't counted, often outweigh it.", "At W, a coarser mesh of k-points may change the gradient by up to a quarter, or by 0.04 × 10²¹ V/m² where it is small."]}, "run_times": {"this_property": ["r²SCAN single point with electric field gradients (8 atoms, 4,275 k-points): 47 s on 4 vCPUs (Intel Xeon).", "r²SCAN single point with electric field gradients on a coarser k-mesh as a check (8 atoms, 2,160 k-points): 54 s on 4 vCPUs (Intel Xeon).", "r²SCAN single point (8 atoms, 891 k-points): 23 s on 4 vCPUs (Intel Xeon).", "Together these used 8.3 vCPU-minutes."]}}